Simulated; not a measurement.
{"material": "amorphous Ge₄₁Sb₂₅Se₃₄", "nominal_atomic_percent": {"Ge": 41.0, "Sb": 25.0, "Se": 34.0}, "how_its_cells_were_made": "A learned potential (a NEP) cooled 6 melts of about 100 atoms (starting temperature 1200 K) at 0.7 K/ps, under 0.3 GPa, and another, PET-MAD, annealed them. VASP, in r²SCAN+rVV10 without spin, then relaxed each glass's atoms and volume at 0 K. The melts were cooled under a load, which was chosen to bring six trial glasses near their measured densities. So fast a quench leaves more disorder than a real glass has, and the composition may really crystallise or unmix.", "cell": "Number 4 of 6. One cell's values scatter about the glass's.", "atoms_in_the_cell": {"Ge": 42, "Sb": 26, "Se": 35}, "structure": {"method": "A learned potential's quench, last relaxed in r²SCAN+rVV10 by our DFT code.", "cubic_cell_side_angstrom": 14.087, "positions_angstrom": {"Ge": [[13.82, 6.11, 9.85], [8.43, 10.56, 1.33], [5.76, 3.27, 5.47], [0.85, 7.38, 8.0], [4.69, 5.48, 2.5], [14.0, 2.25, 8.27], [8.94, 3.55, 11.66], [1.23, 2.39, 6.11], [7.84, 3.76, 1.71], [5.34, 10.23, 10.05], [3.73, 8.2, 10.14], [10.42, 6.89, 1.2], [10.34, 3.69, 9.55], [8.49, 8.58, 12.16], [1.49, 0.98, 9.7], [6.56, 10.19, 12.23], [4.83, 12.63, 9.58], [2.79, 6.2, 6.6], [11.84, 10.41, 13.14], [3.73, 2.11, 6.42], [0.85, 0.48, 2.44], [7.89, 13.34, 3.44], [7.15, 2.32, 3.66], [7.75, 11.74, 7.16], [13.44, 13.91, 10.27], [12.8, 3.86, 9.85], [7.34, 11.32, 4.71], [13.32, 2.97, 12.08], [7.41, 3.51, 7.33], [5.91, 3.8, 9.33], [3.77, 1.21, 0.25], [2.32, 12.59, 12.07], [13.25, 8.69, 6.52], [9.97, 9.05, 0.04], [8.02, 6.17, 1.07], [0.86, 12.2, 1.53], [9.51, 2.15, 7.78], [7.37, 9.8, 8.68], [1.66, 2.34, 11.74], [3.61, 3.38, 12.92], [12.81, 9.82, 2.6], [11.49, 11.36, 6.25]], "Sb": [[8.7, 0.48, 9.75], [9.54, 2.48, 14.05], [9.78, 6.16, 8.67], [11.48, 4.67, 13.7], [10.81, 11.76, 11.08], [12.46, 1.21, 1.68], [6.32, 8.3, 6.69], [2.42, 12.89, 8.42], [4.07, 10.15, 6.47], [3.73, 7.76, 13.48], [9.78, 9.24, 9.89], [12.08, 0.63, 4.55], [13.01, 4.01, 1.99], [0.03, 9.15, 12.45], [7.74, 5.89, 12.48], [5.8, 10.87, 0.67], [11.95, 3.61, 6.13], [10.65, 4.24, 3.57], [6.44, 13.96, 7.85], [10.73, 7.05, 3.93], [5.76, 7.68, 1.51], [3.82, 13.59, 6.05], [5.03, 5.3, 11.47], [2.32, 8.27, 1.93], [1.93, 5.44, 13.48], [6.52, 13.57, 13.77]], "Se": [[8.19, 5.72, 6.69], [9.06, 12.93, 1.39], [11.24, 12.28, 4.05], [0.66, 0.18, 4.93], [8.0, 12.13, 12.06], [13.94, 8.06, 0.87], [1.9, 5.5, 10.77], [5.42, 3.62, 1.16], [3.75, 2.91, 8.72], [7.0, 2.17, 10.95], [4.72, 6.82, 8.17], [8.95, 1.01, 4.66], [11.87, 6.02, 7.17], [13.29, 11.52, 10.2], [10.81, 9.14, 6.55], [2.58, 11.32, 0.15], [13.79, 11.05, 6.69], [2.32, 5.63, 2.44], [5.52, 5.52, 4.72], [9.95, 12.69, 7.51], [8.69, 9.71, 3.57], [2.67, 8.31, 5.29], [12.19, 0.8, 12.08], [4.59, 13.74, 11.76], [12.63, 12.05, 0.69], [1.52, 0.47, 13.38], [5.08, 10.82, 4.11], [12.35, 0.49, 8.19], [12.52, 7.35, 11.48], [1.77, 9.28, 9.13], [2.68, 1.96, 2.36], [0.82, 10.83, 3.43], [13.32, 7.64, 4.22], [5.88, 0.4, 2.92], [0.22, 4.22, 4.98]]}}, "density": {"method": "The volume that VASP's r²SCAN+rVV10 gave after the learned potential's quench.", "known_error": "It was about 4% under the measured density in 32 chalcogenide glasses and films.", "g_per_cm3": 5.33}, "thermal_conductivity": {"method": "Calculated by the harmonic theory of Allen and Feldman, in r²SCAN+rVV10 without spin, by our plane-wave PAW DFT code. That relaxed the cell's atoms again at its volume, to 0.003 eV/Å, and found its force constants by perturbation theory, at 300 eV and Γ. They were interpolated to 4×4×4 wavevectors. The long-ranged forces of the Born charges are left out in this cell, where the filled and empty levels at that k-point, which may be a defect's, lie within 0.5 eV, and the levels there are smeared by 0.05 eV. A mode's diffusivity sums its couplings to the others by the heat flux, and we gave that sum's delta function a Gaussian's standard deviation of 0.39 meV, which is four spacings of the lower half of the modes. The modes have Bose–Einstein statistics, and the structure is frozen at every temperature. Anharmonicity, the long free paths of sound waves, any electrons' heat and a film's interfaces are left out.", "known_error": "It usually reads low, and it failed its check on changes. For about 35 chalcogenide glasses and films at room temperature, it gave a median of about 0.75 of the measured value, and 0.6 to 1.15 for eight in ten. Most bulk selenides read about 0.7, as did Ge₂Sb₂Te₅, the best-measured film, while one laboratory's films and two Te-rich glasses mostly read high. It followed the changes among bulk Ge–Ga–Se glasses, but among like tellurides it did worse than assuming none. Other temperatures are unchecked, and many such glasses soften or crystallise below 600 K.", "at_300_k_w_per_m_k": 0.19, "along_x_y_and_z_at_300_k_w_per_m_k": [0.182, 0.185, 0.202], "by_temperature_w_per_m_k": {"100 K": 0.172, "150 K": 0.182, "200 K": 0.187, "250 K": 0.189, "300 K": 0.19, "400 K": 0.191, "500 K": 0.192, "600 K": 0.192}}, "run_times": ["r²SCAN+rVV10 relaxation, perturbation theory and Allen–Feldman sums in our DFT code (103 atoms): 1,018 s on 16 vCPUs (AMD EPYC)."]}